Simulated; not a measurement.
{"formula": "Fr2OsBrClF4", "space_group": "Fmm2", "property": "altermagnetism and spin splitting", "method": {"name": "r²SCAN", "program": "dft", "known_error": "Its classing of a given order agreed with a second analysis for all 137 antiferromagnets in our tests, so it is as sure as the calculated order and structure."}, "notes": ["The values leave out spin–orbit coupling.", "The remaining notes are on the crystal's structure and ground state.", "Nearly all the compounds of Fr from which the hull is built are copies of like elements' compounds, so a missing competing phase is likelier than usual.", "The magnetic orders were compared without spin–orbit coupling, which is strong on Os, and can change which is lowest.", "r²SCAN can choose the wrong magnetic order, or give one to a crystal that really has none."], "caution": "The crystal's structure or ground state is in some doubt; see the notes after the results.", "values": {"is_altermagnet": false, "largest_spin_moment_within_a_sphere_μB": 0.98}, "structure": {"cell": {"a": 9.924, "b": 10.704, "c": 8.615}, "sites": [["Fr", "8b", 0.25, 0.25, 0], ["Os", "4a", 0, 0, 0.2403], ["Br", "4a", 0, 0, 0.9504], ["Cl", "4a", 0, 0, 0.513], ["F", "8c", 0, 0.1854, 0.2418], ["F", "8d", 0.1929, 0, 0.2407]], "relaxed_in": "r²SCAN", "starting_structure": "a guess, made by putting other elements into another crystal's structure, with its cell estimated from like compounds, by learned potentials and a fit to DFT's volumes"}, "ground_state": {"method": "r²SCAN", "program": "dft", "energy_above_hull_meV_per_atom": 19, "magnetic_order": "antiferromagnetic"}, "notes_on_the_results": {"notes": ["In the calculated order, spins are opposed in all of the Os–Os pairs at 6.57 Å and in all at 6.87 Å. The real crystal's pattern can be another.", "It isn't an altermagnet, since a translation takes one spin's atoms to the other's, which makes the two spins' bands the same at every k-point. None of the orders that were searched is one.", "The remaining notes are on the crystal's structure and ground state.", "The crystal's relaxation began in space group I4mm with 9 atoms in the primitive cell, and didn't keep that symmetry.", "Without a U, the gap in r²SCAN of a compound with moments on an open d shell can be several times too narrow.", "By the formula's charges, its Os has four 5d electrons, and in an octahedron spin–orbit coupling usually leaves such an ion with no moment (J = 0). So the real crystal may well have no moments on Os, and no order of them. In our tests K₂OsBr₆ and Ba₂YIrO₆ kept their moments even with the coupling, though both are really non-magnetic (Warzanowski et al., doi:10.1103/PhysRevB.108.125120, 2023; and Hammerath et al., arXiv:1707.06027, 2017)."]}}